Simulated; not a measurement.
{"formula": "GaF3", "space_group": "R-3c", "property": "a structure, formation energy and energy above competing phases from up to four learned potentials", "method": {"name": "a look by learned potentials, starting from the crystal as relaxed in r²SCAN", "program": "UPET 0.3.1; MACE 0.3.16; ASE 3.30", "run_in": "the learned potential PET-MAD", "as_run": ["Learned potentials relaxed the crystal again, with its symmetry kept, so the structure and all values here come from their relaxations and not from DFT's. They give no moments and no gap. This is PET-MAD's structure."], "in_general": "Up to four learned potentials, and not DFT, relax the crystal, its elements and its likeliest competing phases: PET-MAD 1.6 and PET-OMATPES, which learned r²SCAN, and PET-OMat and MACE-MPA-0, which learned PBE. The first that suits it gives the values. None has dispersion or tells magnetic orders apart. For nine in ten dense, nonmagnetic crystals, volume was within 1% of r²SCAN's, and energy above competing phases within 25 meV per atom. ASE relaxes each structure, and our own scripts compare their energies. A gas is taken as a solid, with a fixed correction to r²SCAN's gas in the potentials that learned that functional."}, "notes": ["potential | learned from | space group | volume (Å³ per atom) | formation energy (eV per atom) | height above the lowest mixture (meV per atom) | height above the formula's lowest other listed structure (meV per atom)", "Fixed settings of the potentials' relaxations of a crystal and its competing phases, unless a run says otherwise: BFGS moves the atoms and the cell together, in steps of up to 0.15 Å, until the forces are under 0.003 eV/Å or ten energies in a row lie within 0.04 meV per atom. It stops after 300 steps, or fewer in a cell of over 20 atoms, and has then settled only if its energy moved by under 2 meV per atom in the last fifth of those steps."], "structure": {"cell": {"a": 4.937, "c": 13.103}, "sites": [["Ga", "6b", 0, 0, 0], ["F", "18e", 0.3807, 0, 0.25]], "relaxed_in": "r²SCAN", "starting_structure": "a measured one from the Crystallography Open Database"}, "values": {"volume_in_a_learned_potential_at_its_own_relaxed_structure_in_Å³_per_atom": 11.45, "formation_energy_in_a_learned_potential_at_its_own_relaxed_structures_in_eV_per_atom": -2.908, "energy_above_competing_phases_in_a_learned_potential_at_its_own_relaxed_structures_in_meV_per_atom": -1035}, "notes_on_the_results": {"notes": ["Learned potentials relaxed the crystal again, with its symmetry kept, so the structure and all values here come from their relaxations and not from DFT's. They give no moments and no gap. This is PET-MAD's structure.", "Relaxed GaF₃: space group R-3c, 8 atoms in the primitive cell, 11.45 Å³ per atom, 4.60 g/cm³", "{\"group\": \"R-3c\", \"cell\": {\"a\": 4.913, \"c\": 13.14}, \"sites\": [[\"Ga\", \"6b\", 0, 0, 0], [\"F\", \"18e\", 0.3772, 0, 0.25]]}", "Neighbours: Ga has 6 F at 1.89 Å [GaF₆ octahedron]. F has 2 Ga at 1.89 Å (143° apart). The shortest Ga–Ga distance is 3.58 Å.", "PET-MAD | r²SCAN | R-3c | 11.45 | −2.908 | −1035 | −14", "PET-OMATPES | r²SCAN | R-3c | 11.50 | −2.885 | −1018 | −13", "PET-OMat | PBE | R-3c | 12.46 | −2.573 | −875 | −3", "MACE-MPA-0 | PBE | R-3c | 12.47 | −2.583 | −887 | 6", "Each potential's energies are on its own scale. It relaxed the elements too, and the listed phases that were likeliest to compete: one compound of another formula and 2 other structures of this formula. In PET-MAD the energy above these competing phases is −1035 meV per atom, which is the height above the mixture.", "In PET-MAD and PET-OMATPES, the lowest mixture is 75% GaF₂ (from Alexandria, space group C2/c) and 25% elemental F (based on a solid in space group Cmce, relaxed from C2/c), by atoms. In PET-OMat, it is 75% GaF₂ (from Alexandria, space group C2/c) and 25% elemental F (based on a solid in space group C2/m, relaxed from C2/c), by atoms. In MACE-MPA-0, it is 75% GaF₂ (from Alexandria, space group C2/c) and 25% elemental F (based on a solid in space group C2/c), by atoms. In each potential, the formula's lowest other listed structure is GaF₃ (structure by analogy, space group Cmcm).", "In PET-OMat and MACE-MPA-0, which learned PBE, the volume is at least 8% larger than in PET-MAD and PET-OMATPES, which learned r²SCAN, where about 2% is usual.", "Relaxing the crystal took 11 steps in PET-MAD, 4 steps in PET-OMATPES (from PET-MAD's result), 13 steps in PET-OMat and 13 steps in MACE-MPA-0."]}, "run_times": {"this_calculation": ["The learned potentials MACE-MPA-0, PET-MAD, PET-OMat and PET-OMATPES, relaxation in each, 8 runs: from 18 s (8 atoms) to 52 s (40 atoms) on 4 vCPUs, summing to 4.4 min."]}}